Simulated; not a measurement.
{"formula": "(C10H10N2I)(PF6)", "space_group": "C2/m", "property": "band gap", "method": {"name": "HSE06, without phonons or spin–orbit coupling, but for the values that name the coupling", "program": "dft", "known_error": "In our tests on crystals of molecules or rare-gas atoms, HSE06's gap was 2 to 4.6 eV narrower than our G₀W₀'s and 3.8 narrower than one measured band gap, though 0.3 above one edge of absorption."}, "notes": ["The change that spin–orbit coupling makes to the gap is from HSE06 made self-consistent with it.", "Coordinates of k are in the reciprocal axes of the conventional cell."], "values": {"band_gap_eV": 4.67, "gap_type": "direct", "valence_top_at": "zone-boundary point k = (0, 0, 0.5)", "conduction_bottom_at": "zone-boundary point k = (0, 0, 0.5)", "least_direct_gap_eV": 4.67, "band_gap_with_spin_orbit_eV": 4.56, "least_direct_gap_with_spin_orbit_eV": 4.56}, "structure": {"cell": {"a": 13.585, "b": 6.497, "c": 8.157, "beta": 105.55}, "sites": [["C", "4i", 0.17, 0, 0.4872], ["C", "4i", 0.1675, 0, 0.6565], ["C", "4i", 0.2636, 0, 0.4507], ["C", "4i", 0.2588, 0, 0.784], ["C", "4i", 0.3501, 0, 0.7391], ["H", "4i", 0.101, 0, 0.3835], ["H", "4i", 0.0956, 0, 0.6895], ["H", "4i", 0.2701, 0, 0.3213], ["H", "4i", 0.2596, 0, 0.9171], ["H", "4i", 0.4236, 0, 0.8322], ["P", "2a", 0, 0, 0], ["N", "4i", 0.3511, 0, 0.5754], ["I", "2d", 0, 0.5, 0.5], ["F", "4i", 0.1219, 0, 0.0883], ["F", "8j", 0.0153, 0.176, 0.8686]], "relaxed_in": "r²SCAN+rVV10", "starting_structure": "a measured one from the Crystallography Open Database"}, "ground_state": {"method": "r²SCAN+rVV10", "program": "dft", "energy_above_hull_meV_per_atom": 203, "band_gap_eV": 3.8, "band_gap_with_spin_orbit_eV": 3.69, "magnetic_order": "none"}, "notes_on_the_results": {"notes": ["The remaining notes are on the crystal's structure and ground state.", "Its volume ends 7% smaller than in the measured structure from which it began. The calculation leaves out thermal and zero-point expansion."]}, "run_times": {"this_property": ["HSE06 single point with band energies, 2 runs (30 atoms): 12 s (15 k-points, bands at 1 k-point) and 22 s (18 k-points, bands at 4 k-points) on 16 vCPUs (AMD EPYC).", "HSE06+SOC single point with band energies (30 atoms, 15 k-points, bands at 1 k-point): 61 s on 16 vCPUs (AMD EPYC).", "Together these used 25 vCPU-minutes."]}}